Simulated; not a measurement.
{"formula": "LiCuSnS3", "space_group": "P2_1/m", "property": "relaxed structure and formation energy", "method": {"name": "r²SCAN", "program": "dft", "known_error": "On compounds other than oxides and halides in our tests, it missed measured formation enthalpies by 0.06 eV per atom and volumes by 1.6% on average. Its competing phases and elements may have used any of our builds. Put on one zero, their energies agreed within 0.13 meV per atom in nine of ten, but about one magnetic run in fifty ended in another state."}, "notes": ["A learned potential took the relaxation's first steps, and DFT finished it. No distortion of lower symmetry was looked for, except any that an order of spins or orbitals brings, so the crystal may be unstable against one.", "The values with spin–orbit coupling rest on a further run, with no atom moved. All the others leave it out.", "The hull is built from a list of measured and predicted phases of these elements, in the same method. Most of those were relaxed by a learned potential and then loosely by DFT, which in a few left the potential's cell as it was.", "In our tests the cohesive energies of 22 transition metals missed by 0.4 eV per atom on average, and a compound carries its elements' errors in proportion.", "A label such as S1 counts that element's sites, in the structure's order.", "The formation energy is relative to bcc Li, fcc Cu, grey Sn and orthorhombic S₈.", "Our list of phases has no other structure of this formula, so none was compared.", "r²SCAN puts Cu's and Ag's filled d levels too high, so such a compound's gap is typically 0.6 to 1.1 eV too narrow, and can close."], "caution": "Some of these results are doubtful; see the notes after them.", "structure": {"cell": {"a": 6.673, "b": 3.746, "c": 9.623, "beta": 104.06}, "sites": [["Li", "2e", 0.1682, 0.25, 0.2115], ["Cu", "2e", 0.8927, 0.25, 0.4428], ["Sn", "2e", 0.3613, 0.25, 0.8309], ["S", "2e", 0.5487, 0.25, 0.3235], ["S", "2e", 0.7299, 0.25, 0.997], ["S", "2e", 0.9897, 0.25, 0.6851]], "relaxed_in": "r²SCAN", "before_relaxation": {"source": "a calculated one from the Alexandria database", "space_group": "P2_1/m", "cell": {"a": 6.743, "b": 3.78, "c": 9.713, "beta": 104.17}, "sites": [["Li", "2e", 0.1725, 0.25, 0.2157], ["Cu", "2e", 0.8918, 0.25, 0.442], ["Sn", "2e", 0.3593, 0.25, 0.8328], ["S", "2e", 0.5518, 0.25, 0.322], ["S", "2e", 0.7301, 0.25, 0.995], ["S", "2e", 0.9878, 0.25, 0.6844]]}}, "values": {"formation_energy_eV_per_atom": -0.69, "energy_above_hull_meV_per_atom": 57, "cohesive_energy_eV_per_atom": 3.62, "band_gap_eV": 0.46, "gap_is_direct": true, "least_direct_gap_eV": 0.46, "density_g_per_cm3": 4.06, "volume_Å3_per_atom": 19.44, "magnetic_order": "none", "formation_energy_with_spin_orbit_eV_per_atom": -0.687, "band_gap_with_spin_orbit_eV": 0.46, "least_direct_gap_with_spin_orbit_eV": 0.46, "dimensions_of_bonding": 3, "is_polar": false, "nearest_neighbours_Å": {"Cu–S": 2.26, "Li–S": 2.47, "Sn–S": 2.53}, "neighbours": {"Li": "6 S (3 at 2.47 to 2.51 and 3 at 2.94 to 3.14 Å) [LiS₆ octahedron, uneven bonds, angles 79 to 108°]", "Cu": "4 S (1 at 2.26, 1 at 2.30 and 2 at 2.47 Å) and 2 Cu at 2.45 Å [CuS₄ tetrahedron, angles 99 to 121°]", "Sn": "6 S at 2.53 to 2.67 Å [SnS₆ octahedron, angles 87 to 94°]", "S1": "1 Cu at 2.30 Å, 1 Li at 2.51 Å and 2 Sn at 2.55 Å", "S2": "3 Sn (1 at 2.59 and 2 at 2.67 Å) and 3 Li (2 at 2.94 and 1 at 3.14 Å)", "S3": "3 Cu (1 at 2.26 and 2 at 2.47 Å), 2 Li at 2.47 Å and 1 Sn at 2.53 Å"}, "shortest_distances_of_other_pairs_Å": {"Li–Cu": 3.21, "Cu–Sn": 3.34, "Li–Li": 3.75, "Sn–Sn": 3.75, "Li–Sn": 3.76}, "lowest_mixture_of_other_formulas": [{"formula": "Li2SnS3", "space_group": "Cc", "share_of_atoms": 0.5, "formation_energy_eV_per_atom": -1.052, "structure_is_by_analogy": true}, {"formula": "Cu3SnS4", "space_group": "I-42m", "share_of_atoms": 0.444, "formation_energy_eV_per_atom": -0.435, "structure_is_from": "Alexandria"}, {"formula": "SnS", "space_group": "Pnma", "share_of_atoms": 0.056, "formation_energy_eV_per_atom": -0.488, "structure_is_from": "the Materials Project"}], "energy_above_that_mixture_meV_per_atom": 57}, "notes_on_the_results": {"notes": ["With a gap as narrow as this crystal's, r²SCAN can put the wrong valley lowest, as it does in Ge.", "Through its 6 S, Li shares edges with 4 Li, 1 Cu and 5 Sn, and corners with 5 Cu and 3 Sn. Through its 4 S, Cu shares edges with 1 Li, 2 Cu and 2 Sn, and corners with 5 Li, 2 Cu (Cu–S–Cu 99°) and 1 Sn. Through its 6 S, Sn shares edges with 5 Li, 2 Cu and 4 Sn, and corners with 3 Li and 1 Cu.", "The Li₂SnS₃ in the mixture lies 8 meV per atom below a measured form, which is in space group C2/c (COD 4002128).", "No moments survive from a start with parallel spins.", "The band gap is direct, at the zone-boundary point k = (0, 0, 0.5). Here k is in the reciprocal axes of the conventional cell."]}, "run_times": {"relaxation_and_ground_state": ["The learned potential PET-MAD, first guess at the structure, which DFT may not use (12 atoms): 12 s on 4 vCPUs (AMD EPYC).", "r²SCAN single point, 4 runs (12 atoms): from 8 s (36 k-points, spin-polarised) to 31 s (192 k-points) on 4 vCPUs (Intel Xeon), summing to 70 s.", "r²SCAN relaxation (12 atoms, 80 k-points, 9 steps): 23 s on 16 vCPUs (Intel Xeon).", "r²SCAN single point with band energies (12 atoms, 100 k-points, bands at 181 k-points): 11 s on 16 vCPUs (Intel Xeon).", "r²SCAN single point with band energies, 2 runs (12 atoms, 100 k-points): 14 s (bands at 19 k-points) and 19 s (bands at 11 k-points) on 4 vCPUs (Intel Xeon).", "r²SCAN+SOC single point with band energies (12 atoms, 48 k-points, bands at 12 k-points): 17 s on 16 vCPUs (Intel Xeon).", "Together these used 21 vCPU-minutes."]}}